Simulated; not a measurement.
{"formula": "Cu3NbTe4", "space_group": "P-43m", "property": "point defect", "of": {"defect": "Sb on Te's site"}, "method": {"name": "r²SCAN+rVV10 supercell at one k-point, searched from several starting structures in PBEsol, corrected for its size, and set against HSE06's band edges", "program": "VASP 6.6.1, with our DFT code for the band edges and the permittivity, and pydefect 0.10.1 for the correction", "known_error": "Twenty-four acceptors' levels were 0.26 eV from measured ones on average, and mostly too deep; formation energies were 0.5 eV off for Schottky and Frenkel pairs, nearly all in halides, and a like calculation of neutral oxygen vacancies was 0.8 eV off."}, "notes": ["Charges from +1 to −1 were calculated, in a supercell of 48 atoms whose images lie 10.2 Å apart. There, at one mean-value k-point, away from Γ, VASP relaxed nine defect structures with PBEsol, and then, with r²SCAN+rVV10, the best at each charge that the defect held. A relaxation stops, often at its first step in the second functional, once it is predicted to gain under 4 meV more in the first or 8 meV in the second, and that gain is counted. One that runs out of steps may have up to 50 meV left. The size correction (after Kumagai and Oba) uses a static permittivity of 9.8.", "The remaining notes are on the crystal's structure and ground state.", "r²SCAN+rVV10 puts Cu's and Ag's filled d levels too high, so such a compound's gap is typically 0.6 to 1.1 eV too narrow, and can close."], "caution": "Some of these results are doubtful; see the notes after them.", "values": {"host_band_gap_eV": 1.52, "stable_charges": [0, -1], "transition_levels": [{"charges": "0/-1", "above_valence_band_eV": 0.24, "below_conduction_band_eV": 1.28, "kind": "probably a shallow acceptor"}], "formation_energy_with_fermi_level_at_valence_band_top_eV": {"0": 1.4, "-1": 1.64}, "formation_energy_with_fermi_level_in_mid_gap_eV": 0.88, "growth_for_these_energies": {"favours_the_defect": "most", "chemical_potentials_from_elements_at_0_K_eV": {"Sb": 0.0, "Te": -0.4}, "in_equilibrium_with": ["elemental Cu", "elemental Sb", "solid NbSb₂ from the Materials Project"]}, "unpaired_electrons": {"0": 1, "-1": 0}}, "structure": {"cell": {"a": 5.906}, "sites": [["Cu", "3c", 0, 0.5, 0.5], ["Nb", "1b", 0.5, 0.5, 0.5], ["Te", "4e", 0.2408, 0.2408, 0.2408]], "relaxed_in": "r²SCAN+rVV10", "starting_structure": "a calculated one from the Materials Project"}, "ground_state": {"method": "r²SCAN+rVV10", "program": "our DFT code", "energy_above_hull_meV_per_atom": 0, "magnetic_order": "none"}, "notes_on_the_results": {"notes": ["Aligned by the mean electrostatic potential, HSE06's valence-band top lies 0.34 eV below r²SCAN+rVV10's, and its conduction-band bottom 0.11 eV above r²SCAN+rVV10's, whose gap is 1.07 eV with the supercell's settings. These values leave out spin–orbit coupling, which narrows the ground state's gap by 0.08 eV. Unless it is said below, a deep level stays put while those edges move, so its depth changes by that edge's shift.", "At a charge of 0 the hole has a wide orbital made of the band's own states, so that hole's energy is counted from the valence-band top, and moves with it from r²SCAN to HSE06.", "At a charge of −1, it has 3 Cu at 2.58 Å and 1 Nb at 2.67 Å, where Te had 3 Cu at 2.59 Å and 1 Nb at 2.65 Å. At a charge of 0, with one unpaired electron and 34% of the atoms' spin on one Sb, two Cu and one Te, it has 3 Cu at 2.56 to 2.62 Å and 1 Nb at 2.69 Å, where Te had 3 Cu at 2.59 Å and 1 Nb at 2.65 Å.", "The following capture's numbers are only for information, and aren't settled, since a carrier has a wide orbital, which so small a cell confines. At a charge of 0 the defect can capture an electron from the conduction-band bottom, which frees 1.28 eV. The atoms then move, by 1.4 amu^½ Å in mass-weighted distance, and give 0.04 eV to phonons, so the emission peaks at 1.24 eV. They relax too little within the cell for the phonons' energy to be told from noise, but by a classical estimate the band is 0.11 eV wide at half its height at 300 K. As it came, that energy is 19 meV, for a Huang–Rhys factor of 2.1, which is only for information. The two states' parabolas cross 9.4 eV up, which is the classical barrier to capture without light. Any error in HSE06's gap passes into these energies.", "With the Fermi level at the valence-band top, the formation energy is 1.50 eV at a charge of +1. By these runs that charge is never stable, and in a larger cell the defect may not keep it.", "The level (0/−1) is probably shallow, since nearly all of its depth is the correction for the cell's size. Only the nearest neighbours are listed, so longer bonds may be left out."]}, "run_times": {"this_property": ["Our DFT code, r²SCAN single point, 2 runs (8 atoms): 13 s (256 k-points) and 15 s (54 k-points) on 4 vCPUs.", "Our DFT code, r²SCAN single point with band energies, 3 runs (8 atoms): from 7 s (54 k-points, bands at 19 k-points) to 11 s (5×5×5 k-mesh, bands at 4 k-points) on 4 vCPUs (Intel Xeon), summing to 26 s.", "Our DFT code, HSE06 single point with band energies (8 atoms, 5×5×5 k-mesh, bands at 5 k-points): 77 s on 16 vCPUs (AMD EPYC).", "Our DFT code, r²SCAN DFPT Γ-point phonons, permittivity and Born charges with their ground state (8 atoms, 5×5×5 k-mesh, further k-points of its own for the field's response): 90 s on 16 vCPUs (AMD EPYC).", "pydefect, finite-size charge corrections, 12 runs: 2 to 3 s each on 4 vCPUs, summing to 31 s.", "Its runs, timed or not, include those on the perfect crystal, and any on an element, but not those behind its hull of competing phases."]}}